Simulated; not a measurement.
{"formula": "Yb3AuIn3Ge2", "space_group": "P-62m", "property": "band gap", "method": {"name": "HSE06, without phonons or spin–orbit coupling", "program": "dft", "known_error": "In our tests HSE06 closed several narrow gaps, of up to 0.3 eV, and an optical one of 0.75 eV. A zero can also be false where the real crystal has a lower symmetry."}, "notes": ["The remaining notes are on the crystal's structure and ground state.", "r²SCAN binds trivalent Yb too weakly, by about 0.6 eV for each Yb atom beyond its usual error, and divalent YbCl₂ by 0.4, in our tests against measurement. It also puts Yb's filled 4f levels too high, which narrows the gap of a compound of divalent Yb or closes it."], "caution": "The crystal's structure or ground state is in some doubt; see the notes after the results.", "values": {"band_gap_eV": 0.0, "band_gap_with_spin_orbit_eV": null}, "measured": ["Measured: band gap 0 eV (metallic, no gap)."], "structure": {"cell": {"a": 7.343, "c": 4.396}, "sites": [["Yb", "3f", 0.4174, 0, 0], ["Au", "1a", 0, 0, 0], ["In", "3g", 0.7503, 0, 0.5], ["Ge", "2d", "1/3", "2/3", 0.5]], "relaxed_in": "r²SCAN", "starting_structure": "a measured one from the Crystallography Open Database"}, "ground_state": {"method": "r²SCAN", "program": "dft", "energy_above_hull_meV_per_atom": 0, "band_gap_eV": 0.0, "band_gap_with_spin_orbit_eV": 0.0, "magnetic_order": "none"}, "notes_on_the_results": {"notes": ["HSE06 with spin–orbit coupling wasn't run, since so plain a metal would have no gap with it either.", "The remaining notes are on the crystal's structure and ground state.", "Spin–orbit coupling takes the ground state's density of states at the Fermi level from 0.39 to 0.94 per eV per atom. So large a change may come from a sharp peak, and is then unreliable."]}, "run_times": {"this_property": ["HSE06 single point with band energies (9 atoms, 96 k-points, bands at 7 k-points): 3.0 min on 16 vCPUs (AMD EPYC)."]}}